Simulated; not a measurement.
{"formula": "BaSb2B2O7", "space_group": "R32", "property": "point defect", "of": {"defect": "O vacancy", "site": ["O", "3b", 0, 0, 0.5]}, "method": {"name": "HSE06 supercell at one k-point, with the atoms held where r²SCAN left them after a search in PBEsol, and corrected for its size", "program": "VASP 6.6.1, with our DFT code for the band gap and the permittivities, and pydefect 0.10.1 for the correction", "known_error": "Seven anion vacancies' levels were 0.5 eV from measured ones on average."}, "notes": ["VASP then ran HSE06 on three of the defect's structures and on the perfect cell, with the atoms held. Those are the states that were stable in r²SCAN or might become so, and the hybrid hasn't tested any other charge. The valence-band top is the perfect cell's highest level, moved by r²SCAN's step from its k-point to the true top, and the gap of 3.6 eV is HSE06's by our DFT code. These values leave out spin–orbit coupling, which hardly changes the ground state's gap.", "Each charge's spin was chosen at a k-point that splits degenerate levels, and in PBEsol unless another came close there, so a higher one may be the true one.", "The remaining notes are on the crystal's structure and ground state.", "The gap in r²SCAN is typically 20 to 30% too narrow, by our tests."], "caution": "Some of these results are doubtful; see the notes after them.", "structure": {"cell": {"a": 5.102, "c": 22.035}, "sites": [["Ba", "3a", 0, 0, 0], ["Sb", "6c", 0, 0, 0.209], ["B", "6c", 0, 0, 0.4337], ["O", "3b", 0, 0, 0.5], ["O", "18f", 0.0282, 0.5672, 0.0749]], "relaxed_in": "r²SCAN", "starting_structure": "a calculated one, made by putting other elements into a structure from the Materials Project or the Crystallography Open Database and relaxing it with the learned potential PET-OMat"}, "values": {"host_band_gap_eV": 3.59, "stable_charges": [2, 1, 0], "further_charges_may_be_stable": true, "transition_levels": [{"charges": "+2/+1", "above_valence_band_eV": null, "below_conduction_band_eV": null}, {"charges": "+1/0", "above_valence_band_eV": null, "below_conduction_band_eV": null}]}, "ground_state": {"method": "r²SCAN", "program": "our DFT code", "energy_above_hull_meV_per_atom": 8, "magnetic_order": "none"}, "notes_on_the_results": {"notes": ["Charges from +2 to 0 were calculated, in a supercell of 72 atoms whose images lie 10.2 Å apart. There, at one mean-value k-point, away from Γ, VASP relaxed eight defect structures with PBEsol, and then, with r²SCAN, the best at each charge that the defect held. A relaxation stops, often at its first step in the second functional, once it is predicted to gain under 4 meV more in the first or 8 meV in the second, and that gain is counted. One that runs out of steps may have up to 50 meV left. The size correction (after Kumagai and Oba) uses a static permittivity of 12.1 to 14.1 by axis. Of two sites it is on the one that is lowest at a charge of +2, by 0.96 eV in PBEsol. Its other charges were started only there, and on another site its levels may differ.", "A carrier is widely spread in the hybrid. In so small a cell its exchange with itself and the size correction then make its level too deep, so that isn't settled.", "As the Fermi level rises through the gap, the defect's charge goes from +2 to +1, then 0. (+2/+1) isn't settled, and came out 3.00 eV above the valence-band top and 0.59 eV below the conduction-band bottom. (+1/0) isn't settled, and came out 3.30 eV above the valence-band top and 0.29 eV below the conduction-band bottom. No negative state was found to be stable in the gap.", "Counting from the valence-band top, the study from r²SCAN's energies, in the same gap, has (+2/+1) at 2.96 eV; (+1/0) at 3.10 eV.", "At a charge of +2, its 2 nearest B (at first 1.46 Å away) move about 0.55 Å outwards. At a charge of +1, with one unpaired electron and 33% of the atoms' spin on three Sb, its 2 nearest B (at first 1.46 Å away) move about 0.55 Å outwards. At a charge of 0, with two unpaired electrons and 43% of the atoms' spin on five Sb, its 2 nearest B (at first 1.46 Å away) move about 0.5 Å outwards.", "At a charge of +1 and 0 a carrier has a wide orbital, which in so small a cell gains up to 0.13 eV too much by exchange with itself, so it may be bound that much less.", "No run was made at a negative charge, since the search stops where PBEsol shows no level of the defect's own for more electrons, so such a state isn't ruled out.", "In r²SCAN another spin lay about as low at a charge of 0. The hybrid wasn't run with that spin, so such a charge may be more stable than it seems here.", "HSE06 often makes so wide a gap too narrow, by a few tenths of an eV or, in the widest, by over 2 eV, so levels may lie further from one edge or both than is given, and one just inside the true gap may be missed."]}, "run_times": {"this_property": ["Our DFT code, r²SCAN single point (12 atoms, 64 k-points): 6 s on 4 vCPUs (AMD EPYC).", "Our DFT code, HSE06 single point with band energies (12 atoms, 64 k-points, bands at 4 k-points): 79 s on 16 vCPUs (Intel Xeon).", "Our DFT code, r²SCAN single point with band energies (12 atoms, 108 k-points, bands at 4 k-points): 10 s on 4 vCPUs (Intel Xeon).", "Our DFT code, r²SCAN DFPT Γ-point phonons, permittivity and Born charges with their ground state (12 atoms, 64 k-points, further k-points of its own for the field's response): 96 s on 4 vCPUs (Intel Xeon Platinum 8175M).", "Our DFT code, r²SCAN DFPT Γ-point phonons with their ground state (12 atoms, 196 k-points): 26 s on 16 vCPUs (Intel Xeon).", "pydefect, finite-size charge corrections, 8 runs: 2 to 3 s each on 4 vCPUs, summing to 19 s.", "Its runs, timed or not, include those on the perfect crystal, and the semilocal search for the defect's structures."]}}